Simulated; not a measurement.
{"property": "adsorption energy", "adsorbate": "GaCl3", "adsorbate_name": "gallium trichloride", "adsorbate_formula": "Cl3Ga", "surface": "α-quartz SiO₂(0001) with 9.7 geminal silanols per nm²", "series": ["Adsorption of compounds of Ga on α-quartz SiO₂(0001) with 9.7 geminal silanols per nm², changing the ligands", "Adsorption of the compounds MCl3 on α-quartz SiO₂(0001) with 9.7 geminal silanols per nm², changing the central atom M", "Adsorption of GaCl3 on hydroxylated SiO₂, changing its form and face"], "definition": "The energy of the slab with one adsorbate, less those of the relaxed clean slab and the free adsorbate, so that a negative one means binding. It has no zero-point, thermal or spin–orbit term.", "method": "Plane-wave PAW DFT, with a dipole correction and Gaussian smearing of 0.01 eV, extrapolated to none. r²SCAN+rVV10 relaxed the slabs at a cutoff of 570 eV with the Γ point. rev-vdW-DF2, RPBE-D3, HSE06-D3 and ωB97M-V are self-consistent single points on those structures, at 510 eV (570 for ωB97M-V). D3 is the dftd3 library's, with zero damping for RPBE and Becke–Johnson damping for HSE06. The free adsorbate is in a box, at Γ. The DFT code's cutoffs are the middle of a smooth edge, and its single points have its search for lower electronic states. The slab's runs have no spin, and that with the adsorbate was tested for a magnetic state.", "slab": "The slab was cut from the bulk crystal, with five planes of Si. Its lowest layers are held at the bulk's places, and their cut bonds are capped with OH. Its top was annealed with the learned potential PET-MAD-S 1.6, and r²SCAN+rVV10 then chose among several forms. Its cell has 35 Si, 84 O and 28 H, and one adsorbate on one side, which is 0.70 per nm².", "search": "The learned potential PET-MAD with D3 and another learned potential proposed poses from 208 starts and 48 further moves. DFT took a few steps in 10 trials, and went on to relax 4. The search was for the whole molecule, and didn't look for its reactions, whose products may lie much lower. Starts were put in contact, so a barrier may lie between the gas and a structure here.", "known_errors": "Against 14 measured energies of small molecules on hydroxylated silica, r²SCAN+rVV10 failed our check. It missed them by 0.51 eV on average (95% of their mean), mostly binding too strongly, and changes between like cases by 0.30 eV (326%). The other methods' errors in the energies were 83% in rev-vdW-DF2, 78% in RPBE-D3, 101% in HSE06-D3 and 93% in ωB97M-V. All but one of those cases set a powder against the best site of a small patch of glass, which has deep hollows and strained Si. They leave out additions across a Si–O bond, by a rule made after the first results. On quartz, the one crystal, r²SCAN+rVV10's error was 5%. None of those adsorbates had Cl or Ga. In 76 adsorptions of molecules on silicon and, less often, its oxide and nitride, mostly weak ones, the mean differences from our values corrected to CCSD(T) were 8% (0.05 eV) for r²SCAN+rVV10, 10% for rev-vdW-DF2, 12% for ωB97M-V, 15% for RPBE-D3 and 17% for HSE06-D3. In 70 random cases, two searches that were at least as thorough as this one differed by over 0.05 eV in five (by up to 1.2 eV, or about 50%), and in a sixth only one of them found a minimum with the molecule whole. So a lower structure is missed in a few per cent or more. In 25 cases, 1.3 to 2 times the area moved the energy by 0.02 eV on average (1%), and 0.19 at most. In 27 cases on nine crystalline faces, a slab half as thick again moved it by 0.01 eV on average (1%) and 0.08 at most, but on rutile TiO₂(110) the thickness moved it by up to 0.3 eV (12%).", "notes": ["The energies count from a single molecule, but its vapour can be largely dimers or larger clusters, from which it would bind less strongly."], "adsorption_energy_eV": {"r²SCAN+rVV10": -1.26, "rev-vdW-DF2": -1.01, "RPBE-D3": -0.86, "HSE06-D3": -1.26, "ωB97M-V": -1.2}, "agreement": "The 5 functionals agree on the sign. They span 0.40 eV, or 32% of r²SCAN+rVV10's value.", "log10_of_the_desorption_rate_per_s": {"about": "Only an estimate, which takes the binding energy for the barrier. Its prefactor of 1e16 per second is assumed, and could be off by two or three powers of ten. Each 0.1 eV of error in the energy is about another, and r²SCAN+rVV10 mostly binds too strongly, so the true rate is probably higher, and may lie outside the range. A reaction may come first.", "150 °C": {"r²SCAN+rVV10": 1, "range_over_the_functionals": [1, 6]}, "300 °C": {"r²SCAN+rVV10": 5, "range_over_the_functionals": [5, 8]}}, "in_r²SCAN+rVV10": {"geometry": {"about": "A bond here is a distance within 0.4 Å of the sum of two covalent radii, or 0.3 Å with H.", "binding": "Its Ga is bonded to 1 O of the surface. It accepts 1 hydrogen bond.", "bonds_to_the_surface": {"adsorbate Ga (which had bonds to 3 Cl) to surface O (which had bonds to 1 H and 1 Si)": {"ang": [2.0], "bond_index_ICOBI": [0.38]}}, "hydrogen_bonds_ang": [{"surface O–H···Cl": 2.23}], "height_of_its_lowest_Ga_over_the_outermost_O_ang": 1.96, "its_most_changed_bonds_free_and_adsorbed_ang": {"Ga–Cl": [[2.1, 2.171], [2.1, 2.146], [2.1, 2.126]]}, "angles_free_and_adsorbed_deg": {"at its bonded Ga": [[120.0, 120.0, 120.0], [111.3, 116.7, 120.2]]}, "largest_move_in_the_slab_but_for_H_ang": {"O": 0.44}, "shortest_distance_to_its_periodic_images_ang": 9.5}, "parts_of_the_energy_eV": {"straining_the_slab": 0.49, "straining_the_adsorbate": 0.33, "joining_the_two_in_those_shapes": -2.08}, "rVV10's_term_within_the_whole_eV": -0.31, "bader_charges_e": {"net_on_the_adsorbate's_atoms": -0.06, "at_its_closest_bonds_before_and_after": {"adsorbate Ga (which had bonds to 3 Cl)": [1.61, 1.72], "surface O (which had bonds to 1 H and 1 Si)": [-1.5, -1.49]}}, "dipole_of_the_free_adsorbate_debye": 0.0, "shift_of_the_vacuum_level_on_adsorption_eV": 0.54, "vibrations": {"about": "Harmonic and unscaled. The slab is fixed but for atoms bonded to the adsorbate (unless 6.5 or more times as heavy as their partner), so some modes are partly the slab's. The zero-point change is with all of it fixed. The adsorbed list has only modes with over 12% of their kinetic energy on the adsorbate, so it may lack the Ga–O stretching against the surface, in which mostly the slab's lighter atom moves. Modes against the surface are rough, and those under 100 cm⁻¹ aren't listed.", "free_per_cm": [464, 464, 378, 138, 125, 125], "adsorbed_per_cm": [436, 399, 355, 184, 149, 131, 101], "change_of_zero_point_energy_on_adsorption_eV": 0.03}, "structure": {"about": "In Å, from the slab's nearest atom, with z along the outward normal.", "cell_ang": [[12.878, 0.0, 0.0], [-6.439, 11.153, 0.0], [0.0, 0.0, 30.0]], "adsorbate": ["Ga 0.41 0.14 1.95", "Cl 1.19 2.13 2.10", "Cl 1.98 -1.34 2.14", "Cl -1.47 -0.34 2.82"], "nearest_atoms_of_the_slab": ["O 0.00 0.00 0.00", "H 3.18 0.13 0.98", "H -0.25 -0.97 -0.16", "O 3.63 0.58 0.24", "Si -0.48 1.30 -0.91", "H 3.74 2.33 0.12", "O -1.40 2.25 0.02", "O -0.42 -2.52 -0.04", "H -0.96 3.95 0.05", "O 0.86 2.06 -1.38", "H 1.49 5.12 0.19", "H 4.64 -2.52 -0.01", "H -1.37 -2.77 0.02", "H -2.35 2.02 0.07", "O 1.82 -2.65 -1.39", "O 4.12 3.19 -0.15", "H 3.31 -4.40 0.15", "O -0.52 4.79 -0.17"]}}, "orbital_levels_from_the_vacuum_eV": {"about": "A thin slab's edges differ from a thick crystal's, and may be those of either face. An empty level within 1.2 eV of the vacuum is left out.", "r²SCAN+rVV10": {"clean_slab_over_the_whole_zone": {"highest_filled": -8.37, "lowest_empty": -1.91}, "free_adsorbate": {"highest_filled": -8.37, "lowest_empty": -2.71}, "with_the_adsorbate_on_the_mesh": {"highest_filled": -8.26, "lowest_empty": -2.47, "shares_of_those_on_the_adsorbate": [0.96, 0.12]}}, "HSE06": {"clean_slab_over_the_whole_zone": {"highest_filled": -9.29, "lowest_empty": -1.64}, "free_adsorbate": {"highest_filled": -9.06, "lowest_empty": -2.45}, "with_the_adsorbate_on_the_mesh": {"highest_filled": -8.91, "lowest_empty": -2.2, "shares_of_those_on_the_adsorbate": [0.97, 0.1]}}}, "runs_below": "They are those on the slab with its adsorbate, and any that ran out of memory. The references' had like inputs, and are left out with their warnings. The first steps were stopped after six on purpose, which the DFT code can call a failure.", "run_times": ["relaxations with a learned potential, and not DFT (151 atoms): 19 s on one shared H100.", "search for poses with the learned potential PET-MAD-S 1.6.0 and D3 (151 atoms): 1,948 s on 16 vCPUs (AMD EPYC).", "r²SCAN+rVV10 first steps from several poses in the DFT code, 3 runs (151 atoms): 344 to 765 s each on 8 vCPUs (AMD EPYC, Intel Xeon).", "r²SCAN+rVV10 relaxation, 3 runs (151 atoms): 108 to 156 s each on 8 vCPUs (AMD EPYC, Intel Xeon).", "r²SCAN+rVV10 forces at displaced structures, for vibrations, in the DFT code (151 atoms): 1,227 s on 8 vCPUs (Intel Xeon).", "r²SCAN+rVV10 single point, 2 runs (151 atoms): 125 to 177 s each on 8 vCPUs (AMD EPYC).", "rev-vdW-DF2 and RPBE single points (151 atoms): 36 s on 8 vCPUs (AMD EPYC).", "HSE06 single point (151 atoms): 297 s on 8 vCPUs (AMD EPYC).", "run in the DFT code that needed more memory: 323 s on 8 vCPUs (AMD EPYC).", "ωB97M-V single point (151 atoms): 441 s on 16 vCPUs (AMD EPYC)."]}